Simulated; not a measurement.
{"formula": "CrVO4", "space_group": "C2/m", "property": "magnetic ground state among collinear orders", "method": {"name": "r²SCAN+U (U = 1 eV on Cr and 1 eV on V)", "program": "dft", "known_error": "On oxides and halides with a U in our tests, it told rightly whether a magnet has a net moment or is an antiferromagnet in 158 of 184, missed measured ordered moments by 0.3 μB on average, and gave an order to 10 of 11 that really have none. Its competing phases and elements may have used any of our builds. Put on one zero, their energies agreed within 0.13 meV per atom in nine of ten, but about one magnetic run in fifty ended in another state."}, "notes": ["The moments are spins alone, and a site's is that within a sphere whose radius is about 0.4 of its atom's shortest bond.", "A label such as O1 counts that element's sites, in the structure's order.", "A crystal with this formula and space group has been made, but this one began from another, predicted structure, and needn't have the same arrangement of atoms.", "In our tests on oxides, the gap in r²SCAN with a U missed measured ones by 0.5 eV on average, and was about as often too wide as too narrow."], "caution": "Some of these results are doubtful; see the notes after them.", "structure": {"cell": {"a": 11.87, "b": 3.737, "c": 6.426, "beta": 107.59}, "sites": [["Cr", "4i", 0.2058, 0, 0.313], ["V", "4i", 0.1014, 0, 0.7297], ["O", "4i", 0.0488, 0, 0.3473], ["O", "4i", 0.1442, 0, 0.9982], ["O", "4i", 0.2568, 0, 0.643], ["O", "4i", 0.3705, 0, 0.3085]], "relaxed_in": "r²SCAN+U (U = 1 eV on Cr and 1 eV on V)", "starting_structure": "a calculated one from the Open Quantum Materials Database"}, "values": {"magnetic_order": "ferromagnetic", "kind_of_order_is_decided_in_this_method": true, "net_moment_μB_per_formula_unit": 3.0, "magnetisation_T": 0.51, "site_moments_μB": {"Cr": 2.32, "V": 0.19, "O1": -0.05, "O2": -0.06}, "list_of_orders": [{"order": "parallel spins", "energy_meV_per_magnetic_atom": 0}, {"order": "spins opposed in none of the Cr–Cr pairs at 2.97 Å, none at 3.74 Å, all at 4.83 Å and none at 5.31 Å", "energy_meV_per_magnetic_atom": 1.1}, {"order": "spins opposed in none of the Cr–Cr pairs at 2.97 Å, none at 3.74 Å, all at 4.83 Å and all at 5.31 Å", "energy_meV_per_magnetic_atom": 2.8}, {"order": "spins opposed in all of the Cr–Cr pairs at 2.97 Å, none at 3.74 Å, all at 4.83 Å and none at 5.31 Å", "energy_meV_per_magnetic_atom": 7.8}, {"order": "spins opposed in half of the Cr–Cr pairs at 2.97 Å, all at 3.74 Å, half at 4.83 Å and none at 5.31 Å", "energy_meV_per_magnetic_atom": 16.0}]}, "measured": ["Measured on VCrO4 (Cmcm): ordered moment 2.1 μB (powder, for Cr, 4.2 K, low-resolution neutron diffraction).", "Measured on CrVO4 (CrVO4 type, Cmcm): ordered moment 2.1 μB (for Cr, neutron diffraction)."], "ground_state": {"method": "r²SCAN+U", "program": "dft", "energy_above_hull_meV_per_atom": 31}, "notes_on_the_results": {"notes": ["By their coarse meshes of k-points, the list's energies can be several meV off.", "The crystal lies 31 meV per atom above another structure of this formula, a measured one (COD 1537316) in space group Cmcm.", "The pairs that O bridges at over 140° are Cr–O–V at 3.57 Å (158 to 176°); Cr–O–Cr at 3.74 Å (153°); and V–O–V at 3.74 Å (152°).", "This is the lowest state found from 13 collinear starts. The list's distances and energies, per Cr, are from rougher runs with fewer k-points, on the structure relaxed from parallel spins. With the full k-points, and relaxed only where that promised a gain, the best other state lies 1.1 meV per Cr higher. The list leaves out further states, from +9.3 up."]}}